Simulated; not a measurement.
{"property": "hyperfine couplings of a paramagnetic defect, as ESR and ENDOR would see them", "host": "α-Al₂O₃", "formula": "Al2O3", "defect": "Y on a site of Al next to a vacancy of Al", "symbol": "Y_Al–v_Al", "charge": 0, "spin_S": "1/2", "method": "Every coupling is calculated by DFT, and not measured, in the plane-wave PAW program VASP 6.6.1 (a patched build), with the tensors as in Szász, Hornos, Marsman and Gali (Phys. Rev. B 88, 075202). Each is under its method's name: the screened hybrid HSE06; DD-PBE0, an unscreened hybrid with a share of 1/ε∞ = 0.322 of exact exchange (with ε∞ from r²SCAN in our DFT code); the meta-GGA r²SCAN; or the GGA PBEsol. With less exact exchange a trapped carrier tends to spread further. The cell has 190 sites, on r²SCAN's lattice from our DFT code, with the Γ point alone, a cutoff of 400 eV and the PAW files Al_GW, O and Y_sv. The starting structure and the spin came from an earlier search over sites, shapes and spins, in r²SCAN and HSE06 in our DFT code. HSE06 relaxed it at that spin, aiming at forces under 0.05 eV/Å. Each method was then made self-consistent at that one structure and spin, from HSE06's orbitals. The contact term includes VASP's perturbative term for the core's polarisation at O, which VASP finds with a GGA's potential in every method. It leaves out the frozen core's polarisation at Al and Y. The calculation is scalar-relativistic, with no spin–orbit coupling, and so has no g shift and no orbital term. It has no vibrations either. Nuclear spins, moments and abundances are from EasySpin's table, after Stone (IAEA INDC(NDS)-0658 and 0650).", "lab_check": "For nuclei other than transition-metal guests' own, the method passed its check against 73 measured couplings of 45 centres: HSE06's median error in a coupling's size was 7%, with 65 within 30%. DD-PBE0's was 7%, r²SCAN's 10% and PBEsol's 19%. HSE06's median error in 16 measured quadrupole couplings' sizes was 8%, and 58 of 71 centres had the point group of their source's model. Signs weren't checked, and many of the measured values were read from abstracts or from others' tables. Another 8 measured centres have no finished calculation.", "known_error": "In tests in HSE06 on a few centres, the largest coupling of the atom with the most spin changed by up to 7% in a cell twice as large (5 centres, in SiC, AlN, Si₃N₄ and HfO₂), by up to 3% with a higher cutoff and finer grids (9 centres), and by under 1% when relaxed further (10). In the first two of those tests, weaker couplings changed by up to 11% and 6%. All of those were at the Γ point. For five more centres in smaller cells of InGaZnO₄, In₂O₃ and ZnO, three of them at a mean-value point, the higher cutoff and finer grids changed none by over 4%. In narrower gaps the spin reaches further, and the errors are larger: for Se⁺ in Si, in PBEsol, 512 sites on a mesh changed the nearest Si's coupling by about 20%, and a weaker one by over a factor of two. Each PAW file was tested on a few small radicals or free ions, against all-electron X2C in PySCF in the same functional, with the coupling's operator by our own code. Each isotope below has VASP's error in a for the worst test with s-like spin, and for the worst with pure p or d spin, whose a comes from polarisation alone, where there was such a test. Those errors are percentages of the all-electron HSE06 value, and a positive one lies on the side away from zero. With p or d spin, much of r²SCAN's and PBEsol's difference from HSE06 in a is this error in the core's treatment, so b and the atoms' spins compare the functionals more fairly. The field gradients weren't tested in that way. Quadrupole couplings of B, Zn, Ga, Ge and In may be somewhat off. Searching 61 defects again, with three times the random moves, found a lower state at 7 of their 183 stable charges (4%).", "definitions": "Couplings are for H = S·A·I, with the state's whole spin S, and include the sign of the isotope's magnetic moment. The isotropic part a is the contact term. The axial part b is half of the dipolar principal value of largest size, so an axial tensor has a + 2b along its axis and a − b across it. At g = 2, 28.0 MHz splits a line by 1 mT. Vzz is the electric field gradient's principal value of largest size, and η is |Vxx − Vyy|/|Vzz|. In the methods other than HSE06, b and Vzz are from the principal values whose axes lie nearest to HSE06's. An atom's spin is the net spin, in electrons, of all the space that is nearer to it than to any other atom, so a vacancy's is shared among its neighbours. The parts by angular momentum are those within its PAW sphere, which misses much of a diffuse orbital and can take in some of a neighbour's. Places are in Å from the defect's middle. They and the axes are in the Cartesian frame of the primitive cell below. A small v is a vacancy.", "notes": ["The search met a lower state, at this charge or another, in which the host had rearranged further or another defect had formed. That state wasn't taken as a start.", "The quadrupole coupling of Al may be somewhat too small, through its PAW file."], "structure_in_HSE06": {"in_words": "One Al lies between the sites, with 6 O at 1.86 to 1.97 Å. One Y lies 0.44 Å from a 6-fold site of Al, with 7 O at 2.09 to 2.83 Å. A 6-fold site of Al is empty, 1.81 Å from the Al and 5.10 Å from the Y. A 6-fold site of Al is empty, 2.04 Å from the Al and 2.45 Å from the Y. The two empty sites are 3.85 Å apart. Those two atoms are 3.60 Å apart. Of the host's other atoms, these have drawn together: O–O from 2.53 to 1.45 Å. Of the host's other atoms, these have drawn apart: Al–O from 1.86 to 2.44 Å. A host's atom between the sites, with an empty site beside it, has sometimes just swung aside, with its bonds whole.", "atoms_as_element_x_y_z_spin": ["Al 0.00 -0.60 0.73 0.00", "Y 0.01 1.77 -1.98 0.00", "O 0.99 -0.02 -2.68 0.00", "O -0.75 0.81 -0.21 0.00", "O -1.67 -0.53 1.68 0.02", "O 0.95 -1.47 -2.66 0.00", "O 0.72 -2.10 1.62 0.01", "O 0.93 0.78 1.64 0.00", "O -0.91 -1.94 -0.34 0.00", "O 1.69 -0.71 -0.28 0.00", "O -1.48 -0.49 -2.78 0.00", "O -1.89 2.30 -2.68 0.00", "O 1.51 -0.60 4.00 0.01", "O -0.78 0.71 4.01 0.02", "O -0.78 -1.98 4.01 0.81", "O 0.99 3.63 -2.65 0.00", "O 1.53 2.18 -0.41 0.00", "O -0.78 3.42 -0.41 0.00", "Al 0.04 -0.52 5.08 -0.01", "Al -2.23 -1.80 -1.78 0.00"]}, "spin_on_all_atoms_by_element": {"HSE06": {"Al": -0.02, "O": 1.02, "Y": 0.0}, "DD-PBE0": {"Al": -0.02, "O": 1.02, "Y": 0.0}, "r²SCAN": {"Al": -0.02, "O": 1.02, "Y": 0.0}, "PBEsol": {"Al": -0.01, "O": 1.01, "Y": 0.0}}, "isotopes": {"²⁷Al": {"I": "5/2", "γ/2π_MHz/T": 11.103, "Q_barn": 0.1466, "natural_abundance_percent": 100.0, "tests_on_radicals": {"with s-like spin": {"all_electron_a_in_HSE06_MHz": 640, "VASP's_error_percent": {"HSE06": -1, "r²SCAN": -5, "PBEsol": 0}}, "with pure p spin": {"all_electron_a_in_HSE06_MHz": -118, "VASP's_error_percent": {"HSE06": 4, "r²SCAN": 11, "PBEsol": -4}}, "VASP's_error_in_b_in_HSE06_percent": 0}}, "⁸⁹Y": {"I": "1/2", "γ/2π_MHz/T": -2.095, "natural_abundance_percent": 100.0, "tests_on_radicals": {"with pure d spin": "none", "with s-like spin": {"all_electron_a_in_HSE06_MHz": -782, "VASP's_error_percent": {"HSE06": 3, "r²SCAN": 4, "PBEsol": 3}}, "VASP's_error_in_b_in_HSE06_percent": 8}}, "¹⁷O": {"I": "5/2", "γ/2π_MHz/T": -5.774, "Q_barn": -0.0256, "natural_abundance_percent": 0.038, "tests_on_radicals": {"with s-like spin": {"all_electron_a_in_HSE06_MHz": -275, "VASP's_error_percent": {"HSE06": 3, "r²SCAN": 15, "PBEsol": 6}}, "with pure p spin": {"all_electron_a_in_HSE06_MHz": -58.8, "VASP's_error_percent": {"HSE06": 5, "r²SCAN": 69, "PBEsol": 19}}, "VASP's_error_in_b_in_HSE06_percent": 2}}}, "about_the_shells": "No symmetry was imposed on the runs. The approximate point group has those of the crystal's operations that keep the nearby atoms within 0.07 Å (0.2 Å in a flexible network, if its bonds match), and the main spins and their couplings within 15%, in HSE06 or on a mesh if one was run. Spins and tensors are averaged over it, since the supercell and its k-point often have less symmetry than the defect. Where they split like nuclei by more than that, the group found is too low. A shell is the nuclei of one element that lie about as far from the defect's middle and whose principal values match within about 5% of the largest, by symmetry or by chance. Its values are their mean, and its place, neighbours and axis are those of one of them. Only the defect's own atoms, those with the most spin and the most strongly coupled are given, and none that lies nearly as close to the defect's image in the next cell. The values are for one frozen structure, whose spin can be gathered on fewer atoms than ESR finds. A real centre that hops or tunnels between like distortions shows their average, and one on another of the host's sites may differ.", "approximate_point_group": "C1", "shells": [{"nucleus": "²⁷Al", "count": 1, "role": "the defect's own", "place_Å": "0.00 -0.60 0.73", "from_the_nearest_atom_with_the_most_spin_Å": 3.64, "neighbours": "6 O at 1.86 to 1.97 Å", "spin_on_each_atom": {"HSE06": 0.0, "DD-PBE0": 0.0, "r²SCAN": 0.0, "PBEsol": 0.0}, "isotropic_a_MHz": {"HSE06": -0.47, "DD-PBE0": -0.4, "r²SCAN": -0.86, "PBEsol": -1.09}, "axial_b_MHz": {"HSE06": 0.39, "DD-PBE0": 0.4, "r²SCAN": 0.34, "PBEsol": 0.28}, "principal_values_in_HSE06_MHz": [-0.87, -0.85, 0.3], "axis_of_b_in_HSE06": "-0.25 -0.36 0.90", "quadrupole_coupling_eQVzz/h_MHz": {"HSE06": 5.11, "DD-PBE0": 5.14, "r²SCAN": 4.83, "PBEsol": 4.98}, "η_in_HSE06": 0.84}, {"nucleus": "⁸⁹Y", "count": 1, "role": "the defect's own", "place_Å": "0.01 1.77 -1.98", "from_the_nearest_atom_with_the_most_spin_Å": 7.11, "neighbours": "7 O at 2.09 to 2.83 Å", "spin_on_each_atom": {"HSE06": 0.0, "DD-PBE0": 0.0, "r²SCAN": 0.0, "PBEsol": 0.0}, "isotropic_a_MHz": {"HSE06": -0.03, "DD-PBE0": -0.03, "r²SCAN": -0.02, "PBEsol": 0.1}, "axial_b_MHz": {"HSE06": -0.02, "DD-PBE0": -0.02, "r²SCAN": -0.05, "PBEsol": -0.11}, "principal_values_in_HSE06_MHz": [-0.07, -0.01, 0.01]}, {"nucleus": "¹⁷O", "count": 1, "role": "the one with the most spin in HSE06", "place_Å": "-0.78 -1.98 4.01", "neighbours": "3 Al at 1.87 to 1.98 Å", "spin_on_each_atom": {"HSE06": 0.81, "DD-PBE0": 0.849, "r²SCAN": 0.714, "PBEsol": 0.563}, "spin_in_its_sphere_in_HSE06": {"s": 0.013, "p": 0.661}, "isotropic_a_MHz": {"HSE06": -54.5, "DD-PBE0": -61.0, "r²SCAN": -94.7, "PBEsol": -26.2}, "core's_part_of_a_in_HSE06_MHz": 105, "axial_b_MHz": {"HSE06": -125, "DD-PBE0": -130, "r²SCAN": -112, "PBEsol": -86.4}, "principal_values_in_HSE06_MHz": [-305, 70.8, 70.7], "axis_of_b_in_HSE06": "0.11 -0.61 0.78", "quadrupole_coupling_eQVzz/h_MHz": {"HSE06": -13.2, "DD-PBE0": -14.0, "r²SCAN": -11.3, "PBEsol": -7.84}, "η_in_HSE06": 0.21}, {"nucleus": "¹⁷O", "count": 1, "place_Å": "-1.67 -3.22 6.00", "from_the_nearest_atom_with_the_most_spin_Å": 2.51, "neighbours": "4 Al at 1.84 to 2.01 Å", "spin_on_each_atom": {"HSE06": 0.088, "DD-PBE0": 0.075, "r²SCAN": 0.104, "PBEsol": 0.111}, "spin_in_its_sphere_in_HSE06": {"s": 0.002, "p": 0.079}, "isotropic_a_MHz": {"HSE06": -14.2, "DD-PBE0": -15.1, "r²SCAN": -18.1, "PBEsol": -9.03}, "core's_part_of_a_in_HSE06_MHz": 13.0, "axial_b_MHz": {"HSE06": -15.9, "DD-PBE0": -13.8, "r²SCAN": -18.2, "PBEsol": -18.2}, "principal_values_in_HSE06_MHz": [-45.9, 1.71, 1.64], "axis_of_b_in_HSE06": "-0.42 -0.46 0.78", "quadrupole_coupling_eQVzz/h_MHz": {"HSE06": 1.02, "DD-PBE0": 1.18, "r²SCAN": 0.83, "PBEsol": 0.86}, "η_in_HSE06": 0.78}, {"nucleus": "²⁷Al", "count": 1, "place_Å": "-2.49 -1.97 4.75", "from_the_nearest_atom_with_the_most_spin_Å": 1.87, "neighbours": "6 O at 1.82 to 2.00 Å", "spin_on_each_atom": {"HSE06": -0.007, "DD-PBE0": -0.007, "r²SCAN": -0.007, "PBEsol": -0.004}, "spin_in_its_sphere_in_HSE06": {"s": -0.003, "p": -0.005, "d": -0.001}, "isotropic_a_MHz": {"HSE06": -24.1, "DD-PBE0": -24.4, "r²SCAN": -22.5, "PBEsol": -18.7}, "axial_b_MHz": {"HSE06": 1.25, "DD-PBE0": 1.3, "r²SCAN": 1.01, "PBEsol": 0.9}, "principal_values_in_HSE06_MHz": [-25.7, -24.9, -21.6], "axis_of_b_in_HSE06": "0.90 0.05 -0.43", "quadrupole_coupling_eQVzz/h_MHz": {"HSE06": -2.6, "DD-PBE0": -2.72, "r²SCAN": -2.33, "PBEsol": -2.37}, "η_in_HSE06": 0.32}, {"nucleus": "²⁷Al", "count": 1, "place_Å": "0.02 -3.33 2.94", "from_the_nearest_atom_with_the_most_spin_Å": 1.89, "neighbours": "6 O at 1.86 to 1.94 Å", "spin_on_each_atom": {"HSE06": -0.005, "DD-PBE0": -0.005, "r²SCAN": -0.006, "PBEsol": -0.003}, "spin_in_its_sphere_in_HSE06": {"s": -0.002, "p": -0.004, "d": -0.001}, "isotropic_a_MHz": {"HSE06": -19.1, "DD-PBE0": -19.6, "r²SCAN": -18.6, "PBEsol": -15.1}, "axial_b_MHz": {"HSE06": 1.12, "DD-PBE0": 1.15, "r²SCAN": 0.88, "PBEsol": 0.75}, "principal_values_in_HSE06_MHz": [-20.4, -20.1, -16.9], "axis_of_b_in_HSE06": "-0.44 0.69 0.57", "quadrupole_coupling_eQVzz/h_MHz": {"HSE06": -3.69, "DD-PBE0": -3.82, "r²SCAN": -3.28, "PBEsol": -2.9}, "η_in_HSE06": 0.77}, {"nucleus": "²⁷Al", "count": 1, "place_Å": "0.04 -0.52 5.08", "from_the_nearest_atom_with_the_most_spin_Å": 1.98, "neighbours": "6 O at 1.83 to 1.98 Å", "spin_on_each_atom": {"HSE06": -0.006, "DD-PBE0": -0.006, "r²SCAN": -0.006, "PBEsol": -0.004}, "spin_in_its_sphere_in_HSE06": {"s": -0.001, "p": -0.003, "d": -0.002}, "isotropic_a_MHz": {"HSE06": -12.3, "DD-PBE0": -12.3, "r²SCAN": -12.2, "PBEsol": -12.4}, "axial_b_MHz": {"HSE06": 0.99, "DD-PBE0": 1.06, "r²SCAN": 0.72, "PBEsol": 0.48}, "principal_values_in_HSE06_MHz": [-13.3, -13.2, -10.3], "axis_of_b_in_HSE06": "0.42 0.73 0.54", "quadrupole_coupling_eQVzz/h_MHz": {"HSE06": 5.45, "DD-PBE0": 5.66, "r²SCAN": 4.77, "PBEsol": 4.06}, "η_in_HSE06": 0.56}, {"nucleus": "¹⁷O", "count": 1, "place_Å": "-0.78 0.71 4.01", "from_the_nearest_atom_with_the_most_spin_Å": 2.7, "neighbours": "3 Al at 1.77 to 1.83 Å", "spin_on_each_atom": {"HSE06": 0.021, "DD-PBE0": 0.018, "r²SCAN": 0.031, "PBEsol": 0.05}, "spin_in_its_sphere_in_HSE06": {"s": 0.001, "p": 0.02}, "isotropic_a_MHz": {"HSE06": -3.75, "DD-PBE0": -4.03, "r²SCAN": -4.79, "PBEsol": -2.23}, "core's_part_of_a_in_HSE06_MHz": 3.12, "axial_b_MHz": {"HSE06": -4.18, "DD-PBE0": -3.6, "r²SCAN": -5.64, "PBEsol": -5.0}, "principal_values_in_HSE06_MHz": [-12.1, 0.45, 0.41], "axis_of_b_in_HSE06": "-0.10 0.99 0.12", "quadrupole_coupling_eQVzz/h_MHz": {"HSE06": 3.88, "DD-PBE0": 3.87, "r²SCAN": 3.71, "PBEsol": 3.24}, "η_in_HSE06": 0.14}], "agreement_between_methods": {"about": "Each is against HSE06. The overlap is 1 − Σ|s − s′|/Σ(|s| + |s′|) over all atoms, and is 1 where their spins are the same. The counts and the mean are over the shells above that have a principal value of 5 MHz or more in HSE06, and the mean is of the changes' sizes, in the principal value whose axis lies nearest to that of HSE06's largest.", "DD-PBE0": {"overlap_of_the_atoms'_spins": 0.96, "shells_with_the_same_sign_of_a": "6 of 6", "same_strongest_shell": true, "mean_change_in_the_largest_principal_value_percent": 4}, "r²SCAN": {"overlap_of_the_atoms'_spins": 0.91, "shells_with_the_same_sign_of_a": "6 of 6", "same_strongest_shell": true, "mean_change_in_the_largest_principal_value_percent": 12}, "PBEsol": {"overlap_of_the_atoms'_spins": 0.76, "shells_with_the_same_sign_of_a": "6 of 6", "same_strongest_shell": true, "mean_change_in_the_largest_principal_value_percent": 14}}, "host_crystal": {"space_group": "R-3c", "primitive_cell_Å": ["-4.7596 0.0000 0.0000", "2.3798 -4.1219 0.0000", "-2.3798 1.3740 4.3321"], "supercell_matrix": [[-2, -3, -1], [0, 2, -1], [3, 0, -1]], "nearest_image_Å": 12.7}, "run_times": ["a rough start in PBEsol or PBEsol+U, an HSE06 relaxation, and the couplings in HSE06 and then in the three other methods, in VASP (189 atoms): 5,679 s on 16 vCPUs (AMD EPYC)."]}